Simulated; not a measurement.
{"formula": "Nb2O5", "space_group": "P1", "property": "point defect", "of": {"defect": "F on O's site", "site": ["O", "1a", 0.8555, 0.3051, 0.4093]}, "method": {"name": "r²SCAN supercell at one k-point, searched from several starting structures in PBEsol, relaxed in VASP, given its energies by single points in our DFT code, corrected for its size, and set against HSE06's band edges", "program": "VASP 6.6.1 for the supercells' structures, with our DFT code for their energies, our DFT code for the band edges and the permittivity, and pydefect 0.10.1 for the correction", "known_error": "Twenty donors' levels were 0.15 eV from measured ones on average, but the seven deeper than 0.1 eV were 0.4 off and the worst 1.4; formation energies were 0.5 eV off for Schottky and Frenkel pairs, nearly all in halides, and a like calculation of neutral oxygen vacancies was 0.8 eV off. All those tests but the oxygen vacancies' had VASP's energies for the supercells, and not our DFT code's. The cells weren't relaxed again in our DFT code, which would usually change the energies only slightly. A capture's relaxation and emission peak are more sensitive to that."}, "notes": ["Only the nearest neighbours are listed, so longer bonds may be left out. In such a compound of Nb, HSE06's gap may be too wide as well as too narrow, and the levels' depths err with it. The edges' error also passes into the formation energies of charged states, and of those with a shallow or localised carrier.", "The remaining notes are on the crystal's structure and ground state.", "The gap in r²SCAN is typically 20 to 30% too narrow, by our tests."], "caution": "Some of these results are doubtful; see the notes after them.", "structure": {"cell": {"a": 3.809, "b": 14.487, "c": 15.202, "alpha": 104.89, "beta": 97.24, "gamma": 97.51}, "sites": [["Nb", "1a", 0, 0, 0], ["Nb", "1a", 0.008, 0.8072, 0.262], ["Nb", "1a", 0.0754, 0.6235, 0.5349], ["Nb", "1a", 0.1689, 0.0757, 0.2613], ["Nb", "1a", 0.2097, 0.8895, 0.5351], ["Nb", "1a", 0.3432, 0.1587, 0.5313], ["Nb", "1a", 0.423, 0.1159, 0.7341], ["Nb", "1a", 0.5553, 0.3851, 0.7303], ["Nb", "1a", 0.6019, 0.1988, 0.0042], ["Nb", "1a", 0.688, 0.651, 0.7304], ["Nb", "1a", 0.7101, 0.4674, 0.0036], ["Nb", "1a", 0.768, 0.2745, 0.2655], ["Nb", "1a", 0.8255, 0.9214, 0.733], ["Nb", "1a", 0.8357, 0.7285, -0.0005], ["Nb", "1a", 0.928, 0.5461, 0.266], ["Nb", "1a", 0.9405, 0.3532, 0.5325], ["O", "1a", 0.0117, 0.481, 0.5476], ["O", "1a", 0.0267, 0.3696, 0.6881], ["O", "1a", 0.0755, 0.1592, 0.9925], ["O", "1a", 0.0913, 0.0523, 0.1314], ["O", "1a", 0.1092, 0.9524, 0.2643], ["O", "1a", 0.1387, 0.871, 0.4155], ["O", "1a", 0.1511, 0.7612, 0.5462], ["O", "1a", 0.1703, 0.6519, 0.6942], ["O", "1a", 0.2131, 0.4517, 0.9858], ["O", "1a", 0.2555, 0.2392, 0.2746], ["O", "1a", 0.2619, 0.1178, 0.4089], ["O", "1a", 0.3082, 0.0476, 0.5731], ["O", "1a", 0.3274, 0.9517, 0.7067], ["O", "1a", 0.3563, 0.7397, 0.9881], ["O", "1a", 0.4061, 0.5345, 0.2771], ["O", "1a", 0.4386, 0.3228, 0.5587], ["O", "1a", 0.4579, 0.227, 0.6925], ["O", "1a", 0.5049, 0.1567, 0.8565], ["O", "1a", 0.5127, 0.0353, 0.9908], ["O", "1a", 0.5456, 0.8228, 0.2799], ["O", "1a", 0.5936, 0.6226, 0.571], ["O", "1a", 0.614, 0.5133, 0.7192], ["O", "1a", 0.6228, 0.4037, 0.85], ["O", "1a", 0.6622, 0.3221, 1.0011], ["O", "1a", 0.677, 0.2222, 0.134], ["O", "1a", 0.6936, 0.1153, 0.273], ["O", "1a", 0.7388, 0.905, 0.5773], ["O", "1a", 0.7534, 0.7935, 0.7177], ["O", "1a", 0.7692, 0.695, 0.8523], ["O", "1a", 0.7851, 0.5934, 0.9846], ["O", "1a", 0.8139, 0.5069, 0.1333], ["O", "1a", 0.8325, 0.3995, 0.2702], ["O", "1a", 0.8555, 0.3051, 0.4093], ["O", "1a", 0.869, 0.1975, 0.5442], ["O", "1a", 0.8972, 0.0771, 0.7213], ["O", "1a", 0.9118, 0.9694, 0.8561], ["O", "1a", 0.9329, 0.8749, 0.9952], ["O", "1a", 0.9397, 0.7677, 0.1322], ["O", "1a", 0.9814, 0.6812, 0.2809], ["O", "1a", 0.9927, 0.5796, 0.4129]], "relaxed_in": "r²SCAN", "starting_structure": "a calculated one from the Materials Project"}, "values": {"host_band_gap_eV": 3.05, "stable_charges": [1, 0], "further_charges_may_be_stable": true, "transition_levels": [{"charges": "+1/0", "above_valence_band_eV": 2.67, "below_conduction_band_eV": 0.38, "kind": "electron localised at the defect"}], "formation_energy_with_fermi_level_at_valence_band_top_eV": {"+1": -2.42, "0": 0.25}, "formation_energy_with_fermi_level_in_mid_gap_eV": -0.9, "growth_for_these_energies": {"favours_the_defect": "most", "chemical_potentials_from_elements_at_0_K_eV": {"F": -3.82, "O": -3.02}, "in_equilibrium_with": ["solid Nb₁₂O₂₉ from the Materials Project", "solid Nb₃O₇F (structure by analogy)"]}, "unpaired_electrons": {"+1": 0, "0": 1}, "capture_of_a_carrier": {"charge_before": 0, "captures": "hole", "zero_phonon_line_eV": 2.67, "relaxation_energy_eV": 0.78, "mean_phonon_energy_meV": 86, "huang_rhys_factor": 9.1, "classical_barrier_to_nonradiative_capture_eV": 1.14, "emission_peak_if_radiative_eV": 1.89, "emission_width_at_300_K_eV": 0.63}}, "ground_state": {"method": "r²SCAN", "program": "our DFT code", "energy_above_hull_meV_per_atom": 0, "magnetic_order": "none"}, "notes_on_the_results": {"notes": ["Charges from +1 to −1 were calculated, in a supercell of 168 atoms whose images lie 11.4 Å apart. There, at one mean-value k-point, away from Γ, VASP relaxed twelve defect structures with PBEsol, and then, with r²SCAN, the best at each charge that the defect held. A relaxation stops, often at its first step in the second functional, once it is predicted to gain under 4 meV more in the first or 8 meV in the second, and that gain is counted. One that runs out of steps may have up to 50 meV left. The size correction (after Kumagai and Oba) uses a static permittivity of 25 to 42 by axis. Of three sites it is on the one that is lowest at a charge of +1, by 0.08 and 1.34 eV in PBEsol. Its other charges were started only there, and on another site its levels may differ. Of the 40 sites that O has, only three were calculated.", "Aligned by the mean electrostatic potential, HSE06's valence-band top lies 0.64 eV below r²SCAN's, and its conduction-band bottom 0.26 eV above r²SCAN's, whose gap is 2.15 eV with the supercell's settings. Unless it is said below, a deep level stays put while those edges move, so its depth changes by that edge's shift.", "The formation energies and levels are from single points in our DFT code with r²SCAN, at the same k-point, on the structures that VASP relaxed: the perfect cell's and the defect's at a charge of +1, and also as the trapped electron distorts it. The elements' energies are our DFT code's too, as the chemical potentials are. The structures, the spins, the orbitals that decide which states count and the relaxation that follows a capture are VASP's. So are r²SCAN's own gap and band edges above, and the energy by which the perfect crystal traps a carrier, which therefore compares only roughly with the energies here.", "At the level (+1/0) the electron is localised on a single Nb (one with 1 F and 5 O neighbours). Its energy is taken from the orbital that it fills, in the distorted cell with that orbital empty, since r²SCAN would spread it out, and moves with the conduction-band bottom from r²SCAN to HSE06. It isn't known whether the defect can turn negative, since no starting structure put a second electron into the first one's distortion.", "At a charge of +1, it has 2 Nb at 1.97 to 2.23 Å, where O had 2 Nb at 1.79 to 2.09 Å. At a charge of 0 the defect has the localised electron. 76% of its orbital is on one Nb. The Nb's 5 bonds to O, of 1.76 to 2.26 Å, lengthen by between 0.01 and 0.07 Å, and its bond to F, of 1.97 Å, lengthens by 0.07 Å.", "At a charge of 0 the defect can capture a hole from the valence-band top, which frees 2.67 eV. The atoms then move, by 1.4 amu^½ Å in mass-weighted distance, and give 0.78 eV to phonons, so the emission peaks at 1.89 eV. Of that relaxation, 0.24 eV is the correction for the cell's size, mostly for the ions' polarisation beyond it. The motion and its forces are only those within the cell. By the forces that set off that motion, the phonons' mean energy is 86 meV, and so the Huang–Rhys factor is 9.1. That makes the band 0.61 eV wide at half its height in the cold, and 0.63 eV at 300 K. The two states' parabolas cross 1.1 eV up, which is the classical barrier to capture without light. Any error in HSE06's gap passes into these energies. Stiff modes rule the phonons' mean energy, so the Huang–Rhys factor is a lower bound. The hole is taken from its band's edge, though by this method it first traps itself in this crystal, by 0.73 eV, which would lower the zero-phonon line by as much. In our tests in GaN, this method's emission peaks were 0.15 to 0.9 eV too low.", "At a charge of −1 the extra electrons spread widely from each of the search's usual starting structures that settled in PBEsol, whose conduction band lies too low. So four distorted starting structures were relaxed again at a k-point where that band lies 0.38 eV higher. None gave a settled structure with those electrons localised in the gap. A DX centre isn't ruled out.", "F₂ and O₂ are taken as no richer than at 1000 K and 1 bar, and all else is at 0 K. With the Fermi level less than 2.42 eV above the valence-band top its energy is below zero, so it would form until it had pushed the Fermi level back.", "Another form of this crystal is 4 meV per atom lower, so this one may be unstable to a distortion that this supercell can't hold."]}, "run_times": {"this_property": ["Our DFT code, r²SCAN single point, 2 runs (56 atoms): 33 s (16 k-points) and 87 s (56 k-points) on 16 vCPUs (Intel Xeon).", "Our DFT code, HSE06 single point with band energies (56 atoms, 10 k-points, bands at 3 k-points): 11 min on 32 vCPUs (Intel Xeon).", "Our DFT code, r²SCAN single point with band energies (56 atoms, 24 k-points, bands at 4 k-points): 13 s on 16 vCPUs (AMD EPYC).", "Our DFT code, r²SCAN DFPT Γ-point phonons, permittivity and Born charges with their ground state (56 atoms, 24 k-points, further k-points of its own for the field's response): 20 min on 16 vCPUs (AMD EPYC).", "pydefect, finite-size charge corrections, 16 runs: 2 to 9 s each on 4 vCPUs, summing to 66 s.", "Our DFT code, r²SCAN single point, 3 runs (168 atoms, 1 k-point): from 63 s to 4.4 min (charged cell) on 4 vCPUs (Intel Xeon), summing to 7.0 min.", "Our DFT code, r²SCAN single point with band energies (56 atoms, 24 k-points, bands at 13 k-points): 4.7 min on 4 vCPUs (Intel Xeon).", "Its runs, timed or not, include those on the perfect crystal, and any on an element, but not those behind its hull of competing phases."]}}